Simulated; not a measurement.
{"formula": "SrIrGeSi2", "space_group": "I4mm", "property": "plasma frequency and Fermi velocity", "method": {"name": "r²SCAN", "program": "The DFT code and BoltzTraP2 26.3.1", "known_error": "In our tests on 28 metals, its plasma frequencies missed the measured ones by 13% in the median and were mostly too high, most of all in the magnets Fe and FeSn, at 1.7 and 2.6 times the measured."}, "notes": ["BoltzTraP2 interpolated the bands from 180 irreducible k-points. The sums over the Fermi surface are at 300 K, without spin–orbit coupling. The plasma frequency is Drude's, unscreened. All electrons are taken to have one mean free path λ, which isn't calculated. Correlations that make electrons heavier are left out."], "structure": {"cell": {"a": 4.314, "c": 10.127}, "sites": [["Sr", "2a", 0, 0, 0], ["Ir", "2a", 0, 0, 0.3449], ["Ge", "2a", 0, 0, 0.5902], ["Si", "4b", 0, 0.5, 0.2449]], "relaxed_in": "r²SCAN", "starting_structure": "a calculated one from the Open Quantum Materials Database"}, "values": {"plasma_frequency_eV": 4.05, "rms_fermi_velocity_1e5_m_per_s": 5.82, "resistivity_times_mean_free_path_1e-16_ohm_m2": 18.6, "lowest_plasma_frequency_eV": 3.81, "highest_plasma_frequency_eV": 4.48, "resistivity_times_mean_free_path_along_best_axis_1e-16_ohm_m2": 15.2, "resistivity_times_mean_free_path_along_worst_axis_1e-16_ohm_m2": 20.8}, "ground_state": {"method": "r²SCAN", "program": "dft", "energy_above_hull_meV_per_atom": 32, "magnetic_order": "none"}, "notes_on_the_results": {"notes": ["The plasma frequency is 3.81 eV in the ab plane and 4.48 along c, with a root mean square of 4.05. On their own k-mesh, these sums have 0.35 states per eV and atom at the Fermi level.", "The resistivity times λ is 20.8 × 10⁻¹⁶ Ω m² in the ab plane and 15.2 along c, with a harmonic mean of 18.6."]}, "run_times": {"this_property": ["r²SCAN single point with band energies, 3 runs (5 atoms, 512 k-points): from 15 s (bands at 89 k-points) to 25 s (bands at 320 k-points) on 4 vCPUs (AMD EPYC), summing to 56 s.", "BoltzTraP2, band interpolation and Boltzmann transport, 2 runs (5 atoms, 4 bands): 13 s (89 irreducible k-points) and 13 s (180 irreducible k-points) on 4 vCPUs (AMD EPYC).", "Together these used 5.5 vCPU-minutes."]}}